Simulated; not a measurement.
{"material": "Sb on ZnTe(001)", "family": "semiconductors under one contact", "design": {"semiconductor": "ZnTe", "face": "(001)", "contact": "Sb"}, "name": "Sb on ZnTe(001)", "semiconductor": "ZnTe", "semiconductor_face": "(001)", "contact": "Sb", "contact_structure": "arsenic type", "contact_space_group": "R-3m", "spin": "none, so any magnetic order is left out", "terminating_element": null, "segregated_element": null, "method": "Periodic cells of alternating semiconductor and contact, each with two interfaces and its own orientation of the contact, which takes the strain. The learned potential PET-MAD chose each cell's endings and arrangement. Our DFT code then relaxed all but the semiconductor's middle in r²SCAN (PAW, 480 eV). A barrier joins r²SCAN's Fermi level to the bulk's HSE06 band edges through the electrostatic potential in that middle, with spin–orbit coupling in the valence edge. It and the interface energy are means of the cell's two interfaces. The interface energy is against the bulk semiconductor and the strained contact, whose strain energy is the learned potential's, at the chemical potentials given, which are in the middle of any range that is left free, and against the pure element for any added atoms. That with no reservoir has each cell at the potentials that favour it least, of those that the two crystals allow. A relaxation has settled once its forces are under 0.12 eV/Å and the next step promises under 0.03 eV, or once they are under 0.35 eV/Å and two steps have gained under 0.03 eV.", "check_against_measurements": {"summary": "The calculated electron barriers were compared with 84 published values, for cleanly laid metals and a few silicides on 16 semiconductors, and their difference between two semiconductors under one contact was 0.42 eV off (root mean square), or 0.38 eV without two partly finished cases. Diamond, SiC, GaN and ZnO were then set aside, as their barriers had been 0.6 to 1.2 eV off in separate checks of changing the contact, and on the other eleven it was 0.30 eV off, against 0.58 eV for predicting none, with barriers that were 0.16 eV too low on average, and nearly 0.4 eV on ZnS, ZnTe and CdTe. The difference between two contacts on one III–V crystal was worse than predicting none, and so was that between two nitrides or other such compounds on Si or Ge. On Ge, counting a later comparison, six of the seven contacts that were calculated under 0.35 eV measure 0.49 to 0.60. The ordered alloys, InAs, GaSb, AlSb, AlP, BP, BAs, BeTe, CdSe, the polar faces of CdS, compound contacts on any of these but Si and Ge, hole barriers, interface energies and the effect of changing the face are unchecked.", "properties": {"electron barrier": {"bar": "missed, with an error in a change of 0.42 eV, against a bar of 0.40 and 1.50 for predicting no change, once two partly finished cases are counted", "least_change_taken_as_resolved": "0.45 eV"}}, "failed": {"a barrier's change between two contacts on one III–V crystal": "an error in a change of 0.22 eV, against a bar of 0.40 and 0.17 for predicting no change", "a barrier's change between two nitrides or other such compounds on Si or Ge": "an error in a change of 0.36 eV, against a bar of 0.40 and 0.26 for predicting no change"}}, "notes": ["every interface is clean and at 0 K; the search lets the outer 3 to 4 Å of each crystal mix, which for a reactive metal can take up most or all of the contact, as that may be only 11 Å thick", "the search is short and can miss the lowest arrangement, and the barriers have no image lowering or band bending", "the k-mesh is shifted to leave out the zone's centre, so states at a band's very edge aren't sampled; a negative barrier means that the Fermi level lies in the band, and its size is rough", "VASP supplied the band edges' small steps from the k-mesh to the true extrema, and the spin–orbit shift"], "electron_barrier_eV": 1.56, "hole_barrier_eV": 0.4, "hse06_band_gap_eV": 1.96, "interface_energy_J_per_m2": 0.64, "interface_energy_with_no_reservoir_J_per_m2": 0.66, "values_are": "means over the cells", "cells_without_a_result": 0, "barrier_standard_error_eV": 0.16, "barrier_standard_error_is": "from these cells' scatter", "chemical_potentials_against_the_elements_eV": {"Zn": -0.57, "Te": -0.57, "Sb": 0.0}, "cells": [{"contact_face": "(10-11)", "contact_strains_percent": [6.4, -0.4], "area_angstrom2": 74.8, "formula": "Sb32Te32Zn32", "electron_barrier_eV": 1.25, "hole_barrier_eV": 0.71, "interface_energy_J_per_m2": 0.64, "rough_electron_barriers_at_the_semiconductors_upper_and_lower_faces_from_the_field_in_its_middle_eV": [1.37, 1.12], "k_mesh": [4, 4, 1], "largest_force_eV_per_angstrom": 0.056, "relaxation_settled": true, "thickest_mixed_layer_angstrom": 0.0, "contact_atoms": 32, "contact_atoms_over_3.6_angstrom_from_the_semiconductors": 24, "structure_from_the_learned_potential": {"lattice_angstrom": [[8.647, 0.0, 0.0], [0.0, 8.647, 0.0], [2.907, 4.324, 38.614]], "species": ["Sb", "Sb", "Sb", "Sb", "Sb", "Sb", "Sb", "Sb", "Te", "Te", "Te", "Te", "Zn", "Zn", "Zn", "Zn", "Te", "Te", "Te", "Te", "Zn", "Zn", "Zn", "Zn", "Te", "Te", "Te", "Te", "Zn", "Zn", "Zn", "Zn", "Te", "Te", "Te", "Te", "Zn", "Zn", "Zn", "Zn", "Te", "Te", "Te", "Te", "Zn", "Zn", "Zn", "Zn", "Te", "Te", "Te", "Te", "Zn", "Zn", "Zn", "Zn", "Te", "Te", "Te", "Te", "Zn", "Zn", "Zn", "Zn", "Te", "Te", "Te", "Te", "Zn", "Zn", "Zn", "Zn", "Sb", "Sb", "Sb", "Sb", "Sb", "Sb", "Sb", "Sb", "Sb", "Sb", "Sb", "Sb", "Sb", "Sb", "Sb", "Sb", "Sb", "Sb", "Sb", "Sb", "Sb", "Sb", "Sb", "Sb"], "cartesian_positions_angstrom": [[3.95, 5.235, -13.565], [8.276, 7.735, -13.556], [3.95, 0.911, -13.564], [8.275, 3.413, -13.556], [5.773, 7.581, -12.054], [5.773, 3.258, -12.053], [1.448, 5.386, -12.06], [1.447, 1.063, -12.06], [2.271, 3.748, -9.893], [6.592, 4.905, -9.892], [2.271, 8.071, -9.893], [6.592, 0.58, -9.893], [0.086, 4.179, -8.432], [0.085, 8.502, -8.432], [4.404, 4.477, -8.43], [4.404, 0.153, -8.43], [4.325, 6.606, -6.888], [4.325, 2.282, -6.888], [0.002, 6.372, -6.89], [0.002, 2.048, -6.889], [6.486, 2.162, -5.35], [6.486, 6.486, -5.35], [2.162, 2.162, -5.35], [2.162, 6.486, -5.35], [6.486, 4.324, -3.822], [6.486, 8.647, -3.822], [2.162, 4.324, -3.822], [2.162, 8.647, -3.822], [0.0, 0.0, -2.293], [0.0, 4.324, -2.293], [4.324, 0.0, -2.293], [4.324, 4.324, -2.293], [0.0, 2.162, -0.764], [0.0, 6.486, -0.764], [4.324, 2.162, -0.764], [4.324, 6.486, -0.764], [2.162, 6.486, 0.764], [2.162, 2.162, 0.764], [6.486, 6.486, 0.764], [6.486, 2.162, 0.764], [2.162, 8.647, 2.293], [2.162, 4.324, 2.293], [6.486, 8.647, 2.293], [6.486, 4.324, 2.293], [4.324, 4.324, 3.822], [4.324, 0.0, 3.822], [8.647, 4.324, 3.822], [8.647, 0.0, 3.822], [4.324, 6.486, 5.35], [4.324, 2.162, 5.35], [8.647, 6.486, 5.35], [8.647, 2.162, 5.35], [6.486, 2.143, 6.871], [6.486, 6.467, 6.871], [2.162, 2.177, 6.871], [2.162, 6.501, 6.871], [6.483, 4.301, 8.403], [2.159, 0.018, 8.403], [6.484, 8.625, 8.403], [2.159, 4.342, 8.403], [8.646, 4.368, 9.92], [8.646, 0.044, 9.92], [4.322, 8.594, 9.919], [4.322, 4.271, 9.919], [4.3, 2.1, 11.466], [8.623, 2.213, 11.468], [8.624, 6.536, 11.467], [4.3, 6.424, 11.467], [2.115, 1.799, 12.996], [2.115, 6.123, 12.996], [6.437, 2.514, 12.996], [6.437, 6.837, 12.996], [2.23, 3.942, 14.487], [6.555, 0.369, 14.486], [6.556, 4.693, 14.486], [2.23, 8.266, 14.486], [4.312, 0.834, 16.191], [8.636, 3.468, 16.194], [4.312, 5.156, 16.191], [8.636, 7.792, 16.195], [5.28, 7.618, 18.126], [0.952, 1.016, 18.124], [5.281, 3.294, 18.126], [0.952, 5.34, 18.124], [2.851, 7.711, 19.702], [7.173, 0.919, 19.702], [2.851, 3.387, 19.702], [7.173, 5.242, 19.702], [3.89, 0.99, 21.578], [8.227, 3.325, 21.574], [3.889, 5.313, 21.577], [8.227, 7.648, 21.574], [1.468, 0.981, 23.168], [5.804, 3.335, 23.162], [1.468, 5.304, 23.168], [5.803, 7.658, 23.162]]}, "structure_relaxed_in_r2scan": {"lattice_angstrom": [[8.647, 0.0, 0.0], [0.0, 8.647, 0.0], [2.679, 4.328, 38.757]], "species": ["Sb", "Sb", "Sb", "Sb", "Sb", "Sb", "Sb", "Sb", "Te", "Te", "Te", "Te", "Zn", "Zn", "Zn", "Zn", "Te", "Te", "Te", "Te", "Zn", "Zn", "Zn", "Zn", "Te", "Te", "Te", "Te", "Zn", "Zn", "Zn", "Zn", "Te", "Te", "Te", "Te", "Zn", "Zn", "Zn", "Zn", "Te", "Te", "Te", "Te", "Zn", "Zn", "Zn", "Zn", "Te", "Te", "Te", "Te", "Zn", "Zn", "Zn", "Zn", "Te", "Te", "Te", "Te", "Zn", "Zn", "Zn", "Zn", "Te", "Te", "Te", "Te", "Zn", "Zn", "Zn", "Zn", "Sb", "Sb", "Sb", "Sb", "Sb", "Sb", "Sb", "Sb", "Sb", "Sb", "Sb", "Sb", "Sb", "Sb", "Sb", "Sb", "Sb", "Sb", "Sb", "Sb", "Sb", "Sb", "Sb", "Sb"], "cartesian_positions_angstrom": [[3.988, 5.236, -13.577], [8.316, 7.735, -13.574], [3.988, 0.912, -13.577], [8.317, 3.411, -13.574], [5.791, 7.621, -12.105], [5.791, 3.298, -12.105], [1.459, 5.351, -12.108], [1.459, 1.027, -12.108], [2.241, 3.756, -9.883], [6.564, 4.894, -9.882], [2.241, 8.08, -9.883], [6.564, 0.57, -9.882], [0.059, 4.173, -8.432], [0.059, 8.496, -8.432], [4.38, 4.478, -8.431], [4.38, 0.154, -8.431], [4.321, 6.604, -6.877], [4.321, 2.28, -6.877], [-0.003, 6.37, -6.877], [-0.003, 2.047, -6.877], [6.486, 2.162, -5.35], [6.486, 6.486, -5.35], [2.162, 2.162, -5.35], [2.162, 6.486, -5.35], [6.486, 4.324, -3.822], [6.486, 8.647, -3.822], [2.162, 4.324, -3.822], [2.162, 8.647, -3.822], [0.0, 0.0, -2.293], [0.0, 4.324, -2.293], [4.324, 0.0, -2.293], [4.324, 4.324, -2.293], [0.0, 2.162, -0.764], [0.0, 6.486, -0.764], [4.324, 2.162, -0.764], [4.324, 6.486, -0.764], [2.162, 6.486, 0.764], [2.162, 2.162, 0.764], [6.486, 6.486, 0.764], [6.486, 2.162, 0.764], [2.162, 8.647, 2.293], [2.162, 4.324, 2.293], [6.486, 8.647, 2.293], [6.486, 4.324, 2.293], [4.324, 4.324, 3.822], [4.324, 0.0, 3.822], [8.647, 4.324, 3.822], [8.647, 0.0, 3.822], [4.324, 6.486, 5.35], [4.324, 2.162, 5.35], [8.647, 6.486, 5.35], [8.647, 2.162, 5.35], [6.486, 2.141, 6.879], [6.486, 6.465, 6.879], [2.162, 2.178, 6.879], [2.162, 6.502, 6.879], [6.493, 4.299, 8.402], [2.168, 0.019, 8.402], [6.493, 8.623, 8.402], [2.168, 4.343, 8.402], [8.656, 4.354, 9.931], [8.656, 0.031, 9.931], [4.332, 8.608, 9.93], [4.332, 4.284, 9.93], [4.326, 2.114, 11.459], [8.651, 2.2, 11.461], [8.651, 6.523, 11.461], [4.326, 6.438, 11.459], [2.152, 1.817, 12.994], [2.152, 6.141, 12.994], [6.474, 2.495, 12.992], [6.474, 6.819, 12.992], [2.253, 3.969, 14.474], [6.577, 0.34, 14.471], [6.577, 4.664, 14.471], [2.253, 8.293, 14.474], [4.336, 0.826, 16.169], [8.658, 3.477, 16.172], [4.336, 5.15, 16.169], [8.658, 7.8, 16.172], [5.292, 7.62, 18.157], [0.952, 1.013, 18.153], [5.292, 3.296, 18.157], [0.952, 5.336, 18.153], [2.842, 7.731, 19.69], [7.151, 0.901, 19.687], [2.842, 3.407, 19.69], [7.151, 5.224, 19.687], [3.846, 0.984, 21.632], [8.182, 3.337, 21.64], [3.846, 5.308, 21.632], [8.182, 7.661, 21.639], [1.396, 0.944, 23.164], [5.734, 3.373, 23.172], [1.396, 5.268, 23.164], [5.734, 7.697, 23.172]]}}, {"contact_face": "(01-12)", "contact_strains_percent": [-0.4, -6.1], "area_angstrom2": 37.4, "formula": "Sb20Te14Zn14", "electron_barrier_eV": 1.75, "hole_barrier_eV": 0.21, "interface_energy_J_per_m2": 0.66, "k_mesh": [4, 4, 1], "largest_force_eV_per_angstrom": 0.1, "relaxation_settled": true, "thickest_mixed_layer_angstrom": 0.0, "contact_atoms": 20, "contact_atoms_over_3.6_angstrom_from_the_semiconductors": 18, "structure_from_the_learned_potential": {"lattice_angstrom": [[4.324, 4.324, 0.0], [-4.324, 4.324, 0.0], [0.035, 4.072, 38.031]], "species": ["Sb", "Sb", "Sb", "Sb", "Zn", "Te", "Te", "Zn", "Zn", "Te", "Te", "Zn", "Zn", "Te", "Te", "Zn", "Zn", "Te", "Te", "Zn", "Zn", "Te", "Te", "Zn", "Zn", "Te", "Te", "Zn", "Zn", "Te", "Te", "Zn", "Sb", "Sb", "Sb", "Sb", "Sb", "Sb", "Sb", "Sb", "Sb", "Sb", "Sb", "Sb", "Sb", "Sb", "Sb", "Sb"], "cartesian_positions_angstrom": [[-0.042, -0.153, -13.744], [0.007, 4.176, -13.711], [2.143, 2.249, -13.525], [-2.187, 2.28, -13.485], [2.154, 6.498, -10.798], [2.166, 4.118, -9.965], [-2.159, 4.55, -9.947], [0.002, 4.322, -8.419], [-4.319, 4.324, -8.417], [-0.007, 2.163, -6.863], [0.008, 6.486, -6.864], [2.162, 6.486, -5.35], [2.162, 2.162, -5.35], [-2.162, 4.324, -3.822], [2.162, 4.324, -3.822], [4.324, 4.324, -2.293], [0.0, 4.324, -2.293], [0.0, 2.162, -0.764], [0.0, 6.486, -0.764], [2.162, 6.486, 0.764], [2.162, 2.162, 0.764], [-2.162, 4.324, 2.293], [2.162, 4.324, 2.293], [4.324, 4.324, 3.822], [0.0, 4.324, 3.822], [0.0, 2.162, 5.35], [0.0, 6.486, 5.35], [2.173, 6.485, 6.901], [2.15, 2.162, 6.903], [1.953, 4.332, 8.446], [-1.957, 4.33, 8.444], [-0.002, 8.368, 9.274], [0.026, 7.666, 11.856], [0.026, 3.414, 11.944], [2.214, 5.816, 12.135], [-2.165, 5.804, 12.099], [0.022, 8.096, 15.124], [0.022, 3.762, 14.978], [-2.13, 5.691, 14.98], [2.184, 5.692, 15.056], [2.193, 6.104, 18.32], [-2.151, 6.094, 18.34], [0.014, 3.649, 18.105], [0.035, 7.982, 18.079], [0.008, 8.38, 21.45], [0.014, 4.054, 21.384], [-2.145, 5.98, 21.302], [2.177, 5.982, 21.49]]}, "structure_relaxed_in_r2scan": {"lattice_angstrom": [[4.324, 4.324, 0.0], [-4.324, 4.324, 0.0], [0.028, 4.054, 37.892]], "species": ["Sb", "Sb", "Sb", "Sb", "Zn", "Te", "Te", "Zn", "Zn", "Te", "Te", "Zn", "Zn", "Te", "Te", "Zn", "Zn", "Te", "Te", "Zn", "Zn", "Te", "Te", "Zn", "Zn", "Te", "Te", "Zn", "Zn", "Te", "Te", "Zn", "Sb", "Sb", "Sb", "Sb", "Sb", "Sb", "Sb", "Sb", "Sb", "Sb", "Sb", "Sb", "Sb", "Sb", "Sb", "Sb"], "cartesian_positions_angstrom": [[-0.024, -0.199, -13.468], [0.007, 4.121, -13.488], [2.153, 2.021, -13.509], [-2.172, 2.086, -13.428], [2.164, 6.506, -10.677], [2.153, 4.12, -9.958], [-2.158, 4.578, -9.962], [-0.01, 4.342, -8.393], [-4.318, 4.342, -8.404], [-0.011, 2.177, -6.871], [0.01, 6.505, -6.872], [2.162, 6.486, -5.35], [2.162, 2.162, -5.35], [-2.162, 4.324, -3.822], [2.162, 4.324, -3.822], [4.324, 4.324, -2.293], [0.0, 4.324, -2.293], [0.0, 2.162, -0.764], [0.0, 6.486, -0.764], [2.162, 6.486, 0.764], [2.162, 2.162, 0.764], [-2.162, 4.324, 2.293], [2.162, 4.324, 2.293], [4.324, 4.324, 3.822], [0.0, 4.324, 3.822], [0.0, 2.162, 5.35], [0.0, 6.486, 5.35], [2.172, 6.507, 6.888], [2.15, 2.176, 6.88], [1.935, 4.351, 8.444], [-1.943, 4.363, 8.446], [-0.004, 8.434, 9.19], [0.026, 7.748, 11.819], [0.037, 3.478, 11.846], [2.199, 5.748, 11.872], [-2.136, 5.714, 11.92], [0.015, 7.977, 15.003], [0.037, 3.641, 14.928], [-2.139, 5.718, 14.905], [2.192, 5.735, 14.863], [2.18, 5.967, 18.117], [-2.144, 5.967, 18.208], [0.023, 3.663, 18.13], [0.014, 7.985, 18.066], [0.04, 8.217, 21.428], [0.011, 3.879, 21.427], [-2.138, 5.978, 21.316], [2.189, 5.976, 21.318]]}}, {"contact_face": "(01-12)", "contact_strains_percent": [-0.4, -6.1], "area_angstrom2": 93.5, "formula": "Sb50Te40Zn39", "electron_barrier_eV": 1.67, "hole_barrier_eV": 0.29, "interface_energy_J_per_m2": 0.62, "k_mesh": [4, 4, 1], "largest_force_eV_per_angstrom": 0.061, "relaxation_settled": true, "thickest_mixed_layer_angstrom": 0.0, "contact_atoms": 50, "contact_atoms_over_3.6_angstrom_from_the_semiconductors": 37, "structure_from_the_learned_potential": {"lattice_angstrom": [[4.324, 8.647, 0.0], [-8.647, 4.324, 0.0], [-3.721, -1.451, 40.483]], "species": ["Sb", "Sb", "Sb", "Sb", "Sb", "Sb", "Sb", "Sb", "Sb", "Sb", "Zn", "Zn", "Te", "Te", "Te", "Te", "Te", "Zn", "Zn", "Zn", "Zn", "Zn", "Te", "Te", "Te", "Te", "Te", "Zn", "Zn", "Zn", "Zn", "Zn", "Te", "Te", "Te", "Te", "Te", "Zn", "Zn", "Zn", "Zn", "Zn", "Te", "Te", "Te", "Te", "Te", "Zn", "Zn", "Zn", "Zn", "Zn", "Te", "Te", "Te", "Te", "Te", "Zn", "Zn", "Zn", "Zn", "Zn", "Te", "Te", "Te", "Te", "Te", "Zn", "Zn", "Zn", "Zn", "Zn", "Te", "Te", "Te", "Te", "Te", "Zn", "Zn", "Zn", "Zn", "Zn", "Te", "Te", "Te", "Te", "Te", "Zn", "Zn", "Sb", "Sb", "Sb", "Sb", "Sb", "Sb", "Sb", "Sb", "Sb", "Sb", "Sb", "Sb", "Sb", "Sb", "Sb", "Sb", "Sb", "Sb", "Sb", "Sb", "Sb", "Sb", "Sb", "Sb", "Sb", "Sb", "Sb", "Sb", "Sb", "Sb", "Sb", "Sb", "Sb", "Sb", "Sb", "Sb", "Sb", "Sb", "Sb", "Sb"], "cartesian_positions_angstrom": [[-0.918, 9.179, -13.476], [-7.876, 3.958, -13.261], [-1.818, 3.12, -13.41], [1.647, 5.655, -13.209], [-4.424, 6.591, -13.001], [-7.352, 6.785, -13.274], [-3.789, 9.386, -13.343], [-4.724, 3.411, -13.411], [-1.216, 5.948, -13.362], [2.223, 8.509, -12.732], [-2.386, 6.44, -10.897], [-6.185, 6.585, -10.749], [2.181, 8.727, -9.908], [-2.176, 4.093, -9.945], [-2.21, 8.818, -9.997], [-6.432, 4.176, -9.966], [2.165, 4.616, -9.882], [4.417, 8.659, -8.445], [-0.087, 8.615, -8.47], [-4.292, 4.278, -8.376], [-4.316, 8.694, -8.374], [-0.02, 4.33, -8.415], [0.002, 10.755, -6.865], [-4.322, 6.486, -6.882], [-4.319, 10.854, -6.851], [0.001, 2.158, -6.88], [-0.009, 6.495, -6.877], [2.162, 6.486, -5.35], [-2.162, 2.162, -5.35], [-2.162, 6.486, -5.35], [-2.162, 10.809, -5.35], [-6.486, 6.486, -5.35], [2.162, 8.647, -3.822], [-2.162, 4.324, -3.822], [-2.162, 8.647, -3.822], [-6.486, 4.324, -3.822], [-6.486, 8.647, -3.822], [-4.324, 8.647, -2.293], [0.0, 0.0, -2.293], [0.0, 4.324, -2.293], [0.0, 8.647, -2.293], [-4.324, 4.324, -2.293], [-4.324, 10.809, -0.764], [0.0, 2.162, -0.764], [0.0, 6.486, -0.764], [0.0, 10.809, -0.764], [-4.324, 6.486, -0.764], [-2.162, 6.486, 0.764], [-2.162, 10.809, 0.764], [-6.486, 6.486, 0.764], [2.162, 6.486, 0.764], [-2.162, 2.162, 0.764], [-2.162, 8.647, 2.293], [-6.486, 4.324, 2.293], [-6.486, 8.647, 2.293], [2.162, 8.647, 2.293], [-2.162, 4.324, 2.293], [0.0, 4.324, 3.822], [0.0, 8.647, 3.822], [-4.324, 4.324, 3.822], [-4.324, 8.647, 3.822], [-8.647, 4.324, 3.822], [0.0, 6.486, 5.35], [0.0, 10.809, 5.35], [-4.324, 6.486, 5.35], [-4.324, 10.809, 5.35], [0.0, 2.162, 5.35], [-6.486, 6.488, 6.869], [2.164, 6.509, 6.88], [-2.161, 2.169, 6.893], [-2.164, 6.473, 6.888], [-2.165, 10.795, 6.878], [-6.537, 4.322, 8.381], [-6.444, 8.656, 8.374], [2.164, 8.659, 8.43], [-2.175, 4.323, 8.436], [-2.157, 8.636, 8.405], [-0.012, 8.626, 9.962], [0.054, 4.33, 9.908], [-4.401, 4.322, 9.916], [-4.33, 13.062, 9.991], [-4.296, 8.586, 9.956], [-0.253, 10.811, 11.475], [0.158, 2.219, 11.515], [0.216, 6.468, 11.48], [-4.523, 6.473, 11.496], [-4.437, 10.799, 11.417], [-2.147, 5.994, 12.27], [-2.22, 2.458, 12.414], [-2.15, 4.375, 14.506], [1.341, 6.905, 14.875], [-4.801, 7.791, 14.734], [0.465, 0.835, 14.897], [-1.231, 10.427, 14.698], [-2.399, 1.087, 14.874], [-4.107, 10.628, 14.24], [-1.507, 7.265, 14.849], [0.988, 3.699, 14.891], [-4.98, 4.635, 14.84], [-1.129, 10.208, 17.744], [-8.026, 5.001, 17.765], [-1.996, 4.178, 17.977], [-4.608, 7.626, 17.735], [1.472, 6.762, 17.85], [-2.57, 1.338, 17.862], [-5.134, 4.767, 17.742], [0.88, 3.916, 17.852], [-1.733, 7.363, 17.739], [-4.303, 10.826, 17.879], [-2.404, 1.087, 21.06], [-4.986, 4.555, 20.999], [1.072, 3.683, 21.023], [-1.531, 7.155, 21.127], [-4.136, 10.62, 20.785], [0.47, 0.865, 21.162], [-2.127, 4.32, 20.902], [-4.743, 7.79, 20.864], [1.327, 6.926, 21.066], [-1.258, 10.397, 20.863], [0.616, 0.658, 24.098], [-1.981, 4.135, 24.349], [-4.56, 7.575, 24.078], [1.46, 6.695, 24.246], [-1.096, 10.161, 24.14], [-5.145, 4.732, 24.056], [0.894, 3.85, 24.219], [-1.688, 7.324, 24.034], [-4.292, 10.803, 24.203], [-2.537, 1.283, 24.184]]}, "structure_relaxed_in_r2scan": {"lattice_angstrom": [[4.324, 8.647, 0.0], [-8.647, 4.324, 0.0], [-3.719, -1.457, 40.54]], "species": ["Sb", "Sb", "Sb", "Sb", "Sb", "Sb", "Sb", "Sb", "Sb", "Sb", "Zn", "Zn", "Te", "Te", "Te", "Te", "Te", "Zn", "Zn", "Zn", "Zn", "Zn", "Te", "Te", "Te", "Te", "Te", "Zn", "Zn", "Zn", "Zn", "Zn", "Te", "Te", "Te", "Te", "Te", "Zn", "Zn", "Zn", "Zn", "Zn", "Te", "Te", "Te", "Te", "Te", "Zn", "Zn", "Zn", "Zn", "Zn", "Te", "Te", "Te", "Te", "Te", "Zn", "Zn", "Zn", "Zn", "Zn", "Te", "Te", "Te", "Te", "Te", "Zn", "Zn", "Zn", "Zn", "Zn", "Te", "Te", "Te", "Te", "Te", "Zn", "Zn", "Zn", "Zn", "Zn", "Te", "Te", "Te", "Te", "Te", "Zn", "Zn", "Sb", "Sb", "Sb", "Sb", "Sb", "Sb", "Sb", "Sb", "Sb", "Sb", "Sb", "Sb", "Sb", "Sb", "Sb", "Sb", "Sb", "Sb", "Sb", "Sb", "Sb", "Sb", "Sb", "Sb", "Sb", "Sb", "Sb", "Sb", "Sb", "Sb", "Sb", "Sb", "Sb", "Sb", "Sb", "Sb", "Sb", "Sb", "Sb", "Sb"], "cartesian_positions_angstrom": [[-0.912, 9.17, -13.496], [-7.892, 3.96, -13.207], [-1.836, 3.096, -13.452], [1.659, 5.657, -13.203], [-4.425, 6.585, -12.999], [-7.349, 6.829, -13.268], [-3.782, 9.414, -13.307], [-4.72, 3.439, -13.359], [-1.231, 5.945, -13.415], [2.198, 8.542, -12.712], [-2.489, 6.448, -10.88], [-6.166, 6.601, -10.692], [2.187, 8.821, -9.905], [-2.176, 4.092, -9.978], [-2.193, 8.816, -9.994], [-6.424, 4.18, -9.973], [2.168, 4.642, -9.877], [4.427, 8.649, -8.442], [-0.087, 8.595, -8.459], [-4.276, 4.269, -8.379], [-4.299, 8.678, -8.374], [-0.026, 4.322, -8.424], [0.005, 10.752, -6.87], [-4.322, 6.475, -6.889], [-4.316, 10.841, -6.859], [0.003, 2.155, -6.889], [-0.012, 6.48, -6.88], [2.162, 6.486, -5.35], [-2.162, 2.162, -5.35], [-2.162, 6.486, -5.35], [-2.162, 10.809, -5.35], [-6.486, 6.486, -5.35], [2.162, 8.647, -3.822], [-2.162, 4.324, -3.822], [-2.162, 8.647, -3.822], [-6.486, 4.324, -3.822], [-6.486, 8.647, -3.822], [-4.324, 8.647, -2.293], [0.0, 0.0, -2.293], [0.0, 4.324, -2.293], [0.0, 8.647, -2.293], [-4.324, 4.324, -2.293], [-4.324, 10.809, -0.764], [0.0, 2.162, -0.764], [0.0, 6.486, -0.764], [0.0, 10.809, -0.764], [-4.324, 6.486, -0.764], [-2.162, 6.486, 0.764], [-2.162, 10.809, 0.764], [-6.486, 6.486, 0.764], [2.162, 6.486, 0.764], [-2.162, 2.162, 0.764], [-2.162, 8.647, 2.293], [-6.486, 4.324, 2.293], [-6.486, 8.647, 2.293], [2.162, 8.647, 2.293], [-2.162, 4.324, 2.293], [0.0, 4.324, 3.822], [0.0, 8.647, 3.822], [-4.324, 4.324, 3.822], [-4.324, 8.647, 3.822], [-8.647, 4.324, 3.822], [0.0, 6.486, 5.35], [0.0, 10.809, 5.35], [-4.324, 6.486, 5.35], [-4.324, 10.809, 5.35], [0.0, 2.162, 5.35], [-6.485, 6.485, 6.866], [2.165, 6.504, 6.878], [-2.159, 2.161, 6.885], [-2.164, 6.47, 6.88], [-2.165, 10.791, 6.875], [-6.53, 4.316, 8.382], [-6.439, 8.651, 8.376], [2.176, 8.655, 8.43], [-2.163, 4.316, 8.427], [-2.144, 8.629, 8.406], [0.006, 8.608, 9.956], [0.057, 4.32, 9.896], [-4.382, 4.312, 9.898], [-4.321, 13.055, 9.996], [-4.278, 8.575, 9.951], [-0.254, 10.796, 11.458], [0.159, 2.212, 11.509], [0.245, 6.455, 11.472], [-4.514, 6.456, 11.471], [-4.481, 10.786, 11.43], [-2.135, 6.01, 12.22], [-2.223, 2.516, 12.36], [-2.13, 4.35, 14.5], [1.344, 6.899, 14.859], [-4.803, 7.807, 14.69], [0.477, 0.836, 14.866], [-1.217, 10.441, 14.662], [-2.421, 1.097, 14.889], [-4.132, 10.66, 14.246], [-1.537, 7.259, 14.776], [0.969, 3.725, 14.894], [-4.974, 4.637, 14.797], [-1.148, 10.246, 17.704], [-8.04, 5.021, 17.756], [-2.006, 4.209, 17.99], [-4.63, 7.665, 17.688], [1.455, 6.792, 17.87], [-2.575, 1.314, 17.87], [-5.132, 4.753, 17.717], [0.887, 3.895, 17.857], [-1.744, 7.345, 17.661], [-4.302, 10.815, 17.886], [-2.412, 1.088, 21.108], [-4.994, 4.568, 20.957], [1.074, 3.71, 21.07], [-1.557, 7.178, 21.096], [-4.143, 10.649, 20.793], [0.476, 0.842, 21.177], [-2.119, 4.296, 20.929], [-4.747, 7.775, 20.842], [1.331, 6.91, 21.093], [-1.245, 10.393, 20.834], [0.613, 0.676, 24.133], [-1.976, 4.184, 24.399], [-4.577, 7.595, 24.098], [1.445, 6.731, 24.35], [-1.112, 10.187, 24.126], [-5.135, 4.702, 24.111], [0.907, 3.835, 24.303], [-1.692, 7.305, 23.993], [-4.296, 10.791, 24.294], [-2.531, 1.286, 24.255]]}}], "notes_on_the_results": {"notes": ["the calculated gap is 0.2 to 0.4 eV narrower than the measured one"]}, "run_times": ["structure search with the learned potential PET-MAD, 3 runs (48 to 129 atoms): 282 to 375 s each on 16 vCPUs (AMD EPYC, Intel Xeon).", "r²SCAN relaxation in our DFT code, 3 runs (48 to 129 atoms): 100 to 261 s each on 16 vCPUs (AMD EPYC, Intel Xeon).", "r²SCAN single point in our DFT code (96 atoms): 496 s on 16 vCPUs (AMD EPYC).", "r²SCAN single point in our DFT code (48 atoms): 28 s on 16 vCPUs (AMD EPYC).", "r²SCAN single point in our DFT code (129 atoms): 211 s on 60 vCPUs (AMD EPYC)."]}